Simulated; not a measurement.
{"formula": "Sc8PtAl2", "space_group": "Immm", "property": "magnetic ordering temperature, exchange couplings and magnons", "method": {"name": "r²SCAN linear response, with a classical Monte Carlo", "program": "The DFT code and UppASD 6.0.2"}, "notes": ["These values belong to the calculated collinear order, which may well not be the real one, and another order would have others.", "The spins are turned slightly, with all the electrons free to relax, and the energy is mapped on E = −Σ J e·e over pairs of unit vectors, so a positive J favours parallel spins.", "The Curie–Weiss temperature is much rougher than an ordering temperature, and can have the wrong sign where couplings compete.", "A coupling's neighbours are the number of such pairs that an atom of its first site has, on average.", "An element's sites are numbered as they come in the structure.", "The values leave out spin–orbit coupling.", "The remaining notes are on the crystal's structure and ground state.", "r²SCAN can give a metal moments that are too large, or that the real one lacks, and can choose the wrong order."], "caution": "Some of these results are doubtful; see the notes after them.", "structure": {"cell": {"a": 4.918, "b": 6.607, "c": 14.651}, "sites": [["Sc", "4g", 0, 0.2566, 0], ["Sc", "4i", 0, 0, 0.186], ["Sc", "8l", 0, 0.2307, 0.3662], ["Pt", "2b", 0, 0.5, 0.5], ["Al", "4j", 0.5, 0, 0.3146]], "relaxed_in": "r²SCAN", "starting_structure": "a calculated one from the Alexandria database"}, "values": {"neel_temperature_K": 274, "mean_field_temperature_K": 392, "curie_weiss_temperature_K": 284, "model_keeps_the_order": true, "magnon_bandwidth_meV": 436, "fastest_magnon_speed_km_per_s": 29, "mean_spins_with_what_they_induce_μB": {"Sc3": 0.52, "Sc2": 1.13}, "chief_couplings": [{"pair": "Sc3–Sc3", "distance_Å": 3.05, "neighbours": 1, "spins": "parallel", "J_meV": 16.7}, {"pair": "Sc3–Sc3", "distance_Å": 3.56, "neighbours": 1, "spins": "parallel", "J_meV": -0.9}, {"pair": "Sc3–Sc3", "distance_Å": 3.92, "neighbours": 1, "spins": "opposed", "J_meV": -1.0}, {"pair": "Sc3–Sc2", "distance_Å": 3.05, "neighbours": 1, "spins": "parallel", "J_meV": 22.3}, {"pair": "Sc3–Sc2", "distance_Å": 3.13, "neighbours": 2, "spins": "parallel", "J_meV": 11.3}, {"pair": "Sc3–Sc2", "distance_Å": 5.47, "neighbours": 2, "spins": "parallel", "J_meV": 2.9}, {"pair": "Sc2–Sc2", "distance_Å": 4.52, "neighbours": 4, "spins": "parallel", "J_meV": 8.7}, {"pair": "Sc2–Sc2", "distance_Å": 4.92, "neighbours": 2, "spins": "parallel", "J_meV": -11.8}, {"pair": "Sc2–Sc2", "distance_Å": 7.34, "neighbours": 2, "spins": "opposed", "J_meV": -6.6}]}, "ground_state": {"method": "r²SCAN", "program": "dft", "energy_above_hull_meV_per_atom": 74, "magnetic_order": "antiferromagnetic"}, "notes_on_the_results": {"notes": ["In this calculation it is a metal.", "All of one atom's couplings add up to: Sc3 +77.4, Sc2 +135 meV. In such a sum each counts as positive where it favours this order. The model fades them out between 12 and 24 Å, and each sum is of the faded ones, though the chief couplings are given whole. In the model, parallel spins lie 8.6 meV per spin above this order, with the structure held.", "In the model this order is stable against every small turn, so no spiral, canting or other order lies lower.", "Moments this small change their size as they turn, which the model leaves out, so the temperatures may be wrong by a factor of two or more.", "The magnons are from linear spin-wave theory without anisotropy. The higher magnons would be broadened by the electrons' spin flips. The model holds these small moments at a fixed size, so its magnons may be far off.", "The response is on a k-mesh of 192 points, with a smearing of 0.1 eV.", "A metal's distant couplings converge slowly. In our test on 142 metals of up to 16 atoms, by the force theorem, a k-mesh 1.5 times as fine, with the couplings faded out by 36 Å, changed the mean-field temperature by a median 1%. It changed those stiffnesses and magnon speeds that we would give as values by a median 3%, and one in ten by over 14%, and it reversed the order's stability against small turns in 9 of the metals.", "The remaining notes are on the crystal's structure and ground state.", "The crystal's relaxation began in space group C2/m with 11 atoms in the primitive cell, and ended within 0.03 Å of the higher symmetry of space group Immm."]}, "run_times": {"this_property": ["r²SCAN single point (22 atoms, 32 k-points, spin-polarised, light settings): 17 s on 16 vCPUs (AMD EPYC).", "r²SCAN single point with exchange couplings (22 atoms, 192 k-points, spin-polarised): 18 min on 60 vCPUs (Intel Xeon).", "UppASD, classical Heisenberg Monte Carlo temperature scan with the model's ground state and spin waves (12 spins and 8,704 couplings per cell, supercells of some thousands of spins): 7.0 min on 4 vCPUs (AMD EPYC).", "Together these used 19 vCPU-hours."]}}